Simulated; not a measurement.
{"series": "H on the dangling bonds in a stack of SiO₂ on Si(001) (model 2)", "what_changes": "the site", "about": "These values are gathered from the members' own records, and the series may have further members that aren't given here. A pair of members is compared in the methods that have both. The methods disagree on it if two put it in opposite orders, each by more than any stated margin, and it's otherwise too close to tell if one is within that margin. Signs are counted likewise. A percentage is null where the mean size is within the margin. Agreement between methods doesn't show that they're right.", "quantities": [{"quantity": "the binding energy against the free atoms or radicals, in eV, with the Fermi level at mid-gap in Si", "methods_and_checks": ["Plane-wave PAW DFT, with waves that fade out about a cutoff of 510 eV and end at 561, the one k-point (¼, ¼, ¼) and 0.01 eV of Gaussian smearing. The meta-GGA r²SCAN and the screened hybrid HSE06 each relaxed all the atoms, at a fixed lattice. The learned potential PET-MAD proposed the forms. Each defect is in its lowest held charge, and a group such as OH is whole unless a note says otherwise. A layer's band edges are calculated apart, in the same functional on a k-mesh, and lined up by the potential at its inner atoms. They are the bulk material's, and lack a thin layer's confinement, though a monolayer's are those of the lone sheet. A crystal's have r²SCAN's shift from spin–orbit coupling, which nothing else has, and a glass's lie in the tails of its bands. Against 10 measured activation energies of H₂'s reaction with dangling bonds and of the H's loss, with zero-point terms, HSE06 was 0.35 eV off on average (16% of their size). That missed our marks, but beat predicting no change between like cases. The others' mean misses were: HISS 0.36 eV (17%), r²SCAN 0.39 eV (18%). At the Si and Ge of a channel, its barriers counted from H₂ in the gas were on average 0.33 eV too low (21%), and its energies to free an H atom 0.48 eV too high (18%). Some of the measured barriers count from H₂ dissolved in the oxide, which could move that first error by 0.1 eV (6%) either way. Those are all in Si, SiGe, SiC or SiO₂, and no other material's, passivant's or step's energy was checked. r²SCAN's anharmonic X–H stretches were on average 2.6% from 12 measured ones, some of them on free surfaces. That failed our check, as it did no better between like cases than predicting no change. Against 10 measured levels of dangling bonds at Si and SiC under SiO₂, HSE06 was 0.58 eV off on average (28% of the gap). That failed our check, as it did no better between like cases than predicting no change. On Si its +1/0 levels were on average 0.31 eV too low (28%), and its 0/−1 levels 0.13 eV too high (12%). On SiC those of a C adatom over a second-layer C, which may not be the measured centre, were 2.01 eV too high (62%). Against 46 measured levels of main-group defects in bulk crystals, placed in the middle of such stacks' channels, HSE06 gave a value for 43, and was 0.13 eV off on average (7% of the gap). That missed our marks, but beat predicting no change between like cases. Against 24 measured levels of transition metals placed likewise, HSE06 was 0.18 eV off on average (13% of the gap). That passed our check. Against 9 measured levels in insulators, which are less surely assigned, HSE06 gave a value for 7, and was 0.54 eV off on average (8% of the insulator's calculated gap), mostly too low. That missed our marks, but beat predicting no change between like cases. Against 36 measured valence offsets at insulators, HSE06 was 0.73 eV off on average (36% of their size), mostly too low. That missed our marks, but beat predicting no change between like cases. HSE06's isotropic hyperfine couplings were a median of 22% from 9 measured ones. That missed our marks, but beat predicting no change between like cases. For SiO₂ on Si(001) (model 2), the HSE06 barrier for holes from Si into amorphous SiO₂, as a mean over its interfaces, is 0.73 eV (16%) under the median of 4 laboratories' measurements. For SiO₂ on Si(001) (model 2), the HSE06 barrier for electrons from the valence edge of Si into amorphous SiO₂, as a mean over its interfaces, is 0.51 eV (12%) under the median of 2 laboratories' measurements. "], "members": [{"member": "a dangling bond on O, backed by one Si, at H143, 3.8 Å into the amorphous SiO₂ from interface 2, Si(001) under SiO₂", "note": "At mid-gap HSE06 has the charge −1 when bare, and 0 with the passivant. Bare: In charge −1 the atoms ended in different forms in HSE06 and r²SCAN, so part of their difference is one of structure.", "HSE06": 4.47, "HISS": 4.69, "r²SCAN": 4.39}, {"member": "a dangling bond on Si, backed by three O, at H141, 2.6 Å into the amorphous SiO₂ from interface 1, Si(001) under SiO₂", "HSE06": 4.25, "HISS": 4.32, "r²SCAN": 4.26}, {"member": "a dangling bond on Si, backed by three Si (a centre of the Pb family), at H132, 1.1 Å into the Si from interface 1, Si(001) under SiO₂", "HSE06": 3.34, "HISS": 3.41, "r²SCAN": 3.36}, {"member": "a dangling bond on Si, backed by three Si (a centre of the Pb family), at H136, 1.3 Å into the Si from interface 2, Si(001) under SiO₂", "HSE06": 3.4, "HISS": 3.45, "r²SCAN": 3.41}, {"member": "a dangling bond on Si, backed by three Si (a model of the Pb1 centre), at H139, 1.1 Å into the Si from interface 2, Si(001) under SiO₂", "HSE06": 3.3, "HISS": 3.37, "r²SCAN": 3.32}, {"member": "a dangling bond on Si, backed by two O and one Si, at H134, 0.9 Å into the amorphous SiO₂ from interface 1, Si(001) under SiO₂", "note": "At mid-gap HSE06 has the charge +1 when bare, and 0 with the passivant. Bare: In HSE06's charge +1 every held start rebonded, so that the defect left the site at which it was made, or spread into the glass. A level to a charge that stayed includes that rearrangement, which needn't be undone when the carrier returns. Bare: In r²SCAN charge 0 lies 1.61 eV lower, by its relaxation alone, once the defect has moved to a site nearby, which isn't counted here. Bare: In r²SCAN charge −1 lies 1.92 eV lower, by its relaxation alone, once the defect has moved to a site nearby, which isn't counted here.", "HSE06": 2.54, "HISS": 2.55, "r²SCAN": 2.6}], "agreement": {"margin": 0.05, "all methods": {"on_each_member's_sign": {"agree": 6, "disagree": 0}, "on_each_pair's_order": {"agree": 13, "disagree": 0, "too_close_to_tell": 2}}, "HISS against HSE06": {"on_each_member's_sign": {"agree": 6, "disagree": 0}, "on_each_pair's_order": {"agree": 13, "disagree": 0, "too_close_to_tell": 2}, "mean_difference": 0.0817, "mean_absolute_difference_as_percent_of_the_mean_size": 2.3, "mean_absolute_difference_in_changes_between_members_as_percent_of_their_mean_size": 8.8}, "r²SCAN against HSE06": {"on_each_member's_sign": {"agree": 6, "disagree": 0}, "on_each_pair's_order": {"agree": 13, "disagree": 0, "too_close_to_tell": 2}, "mean_difference": 0.00667, "mean_absolute_difference_as_percent_of_the_mean_size": 0.9, "mean_absolute_difference_in_changes_between_members_as_percent_of_their_mean_size": 5.9}}}, {"quantity": "the energy that passivation takes up, in eV, with atoms exchanged with their elements and the Fermi level at mid-gap in Si", "methods_and_checks": ["Plane-wave PAW DFT, with waves that fade out about a cutoff of 510 eV and end at 561, the one k-point (¼, ¼, ¼) and 0.01 eV of Gaussian smearing. The meta-GGA r²SCAN and the screened hybrid HSE06 each relaxed all the atoms, at a fixed lattice. The learned potential PET-MAD proposed the forms. Each defect is in its lowest held charge, and a group such as OH is whole unless a note says otherwise. A layer's band edges are calculated apart, in the same functional on a k-mesh, and lined up by the potential at its inner atoms. They are the bulk material's, and lack a thin layer's confinement, though a monolayer's are those of the lone sheet. A crystal's have r²SCAN's shift from spin–orbit coupling, which nothing else has, and a glass's lie in the tails of its bands. Against 10 measured activation energies of H₂'s reaction with dangling bonds and of the H's loss, with zero-point terms, HSE06 was 0.35 eV off on average (16% of their size). That missed our marks, but beat predicting no change between like cases. The others' mean misses were: HISS 0.36 eV (17%), r²SCAN 0.39 eV (18%). At the Si and Ge of a channel, its barriers counted from H₂ in the gas were on average 0.33 eV too low (21%), and its energies to free an H atom 0.48 eV too high (18%). Some of the measured barriers count from H₂ dissolved in the oxide, which could move that first error by 0.1 eV (6%) either way. Those are all in Si, SiGe, SiC or SiO₂, and no other material's, passivant's or step's energy was checked. r²SCAN's anharmonic X–H stretches were on average 2.6% from 12 measured ones, some of them on free surfaces. That failed our check, as it did no better between like cases than predicting no change. Against 10 measured levels of dangling bonds at Si and SiC under SiO₂, HSE06 was 0.58 eV off on average (28% of the gap). That failed our check, as it did no better between like cases than predicting no change. On Si its +1/0 levels were on average 0.31 eV too low (28%), and its 0/−1 levels 0.13 eV too high (12%). On SiC those of a C adatom over a second-layer C, which may not be the measured centre, were 2.01 eV too high (62%). Against 46 measured levels of main-group defects in bulk crystals, placed in the middle of such stacks' channels, HSE06 gave a value for 43, and was 0.13 eV off on average (7% of the gap). That missed our marks, but beat predicting no change between like cases. Against 24 measured levels of transition metals placed likewise, HSE06 was 0.18 eV off on average (13% of the gap). That passed our check. Against 9 measured levels in insulators, which are less surely assigned, HSE06 gave a value for 7, and was 0.54 eV off on average (8% of the insulator's calculated gap), mostly too low. That missed our marks, but beat predicting no change between like cases. Against 36 measured valence offsets at insulators, HSE06 was 0.73 eV off on average (36% of their size), mostly too low. That missed our marks, but beat predicting no change between like cases. HSE06's isotropic hyperfine couplings were a median of 22% from 9 measured ones. That missed our marks, but beat predicting no change between like cases. For SiO₂ on Si(001) (model 2), the HSE06 barrier for holes from Si into amorphous SiO₂, as a mean over its interfaces, is 0.73 eV (16%) under the median of 4 laboratories' measurements. For SiO₂ on Si(001) (model 2), the HSE06 barrier for electrons from the valence edge of Si into amorphous SiO₂, as a mean over its interfaces, is 0.51 eV (12%) under the median of 2 laboratories' measurements. "], "members": [{"member": "a dangling bond on O, backed by one Si, at H143, 3.8 Å into the amorphous SiO₂ from interface 2, Si(001) under SiO₂", "note": "At mid-gap HSE06 has the charge −1 when bare, and 0 with the passivant. Bare: In charge −1 the atoms ended in different forms in HSE06 and r²SCAN, so part of their difference is one of structure.", "HSE06": -2.21, "HISS": -2.42, "r²SCAN": -2.05}, {"member": "a dangling bond on Si, backed by three O, at H141, 2.6 Å into the amorphous SiO₂ from interface 1, Si(001) under SiO₂", "HSE06": -1.98, "HISS": -2.06, "r²SCAN": -1.92}, {"member": "a dangling bond on Si, backed by three Si (a centre of the Pb family), at H132, 1.1 Å into the Si from interface 1, Si(001) under SiO₂", "HSE06": -1.08, "HISS": -1.15, "r²SCAN": -1.02}, {"member": "a dangling bond on Si, backed by three Si (a centre of the Pb family), at H136, 1.3 Å into the Si from interface 2, Si(001) under SiO₂", "HSE06": -1.13, "HISS": -1.19, "r²SCAN": -1.08}, {"member": "a dangling bond on Si, backed by three Si (a model of the Pb1 centre), at H139, 1.1 Å into the Si from interface 2, Si(001) under SiO₂", "HSE06": -1.04, "HISS": -1.11, "r²SCAN": -0.99}, {"member": "a dangling bond on Si, backed by two O and one Si, at H134, 0.9 Å into the amorphous SiO₂ from interface 1, Si(001) under SiO₂", "note": "At mid-gap HSE06 has the charge +1 when bare, and 0 with the passivant. Bare: In HSE06's charge +1 every held start rebonded, so that the defect left the site at which it was made, or spread into the glass. A level to a charge that stayed includes that rearrangement, which needn't be undone when the carrier returns. Bare: In r²SCAN charge 0 lies 1.61 eV lower, by its relaxation alone, once the defect has moved to a site nearby, which isn't counted here. Bare: In r²SCAN charge −1 lies 1.92 eV lower, by its relaxation alone, once the defect has moved to a site nearby, which isn't counted here.", "HSE06": -0.28, "HISS": -0.29, "r²SCAN": -0.27}], "agreement": {"margin": 0.05, "all methods": {"on_each_member's_sign": {"agree": 6, "disagree": 0}, "on_each_pair's_order": {"agree": 13, "disagree": 0, "too_close_to_tell": 2}}, "HISS against HSE06": {"on_each_member's_sign": {"agree": 6, "disagree": 0}, "on_each_pair's_order": {"agree": 13, "disagree": 0, "too_close_to_tell": 2}, "mean_difference": -0.0833, "mean_absolute_difference_as_percent_of_the_mean_size": 6.5, "mean_absolute_difference_in_changes_between_members_as_percent_of_their_mean_size": 8.5}, "r²SCAN against HSE06": {"on_each_member's_sign": {"agree": 6, "disagree": 0}, "on_each_pair's_order": {"agree": 13, "disagree": 0, "too_close_to_tell": 2}, "mean_difference": 0.065, "mean_absolute_difference_as_percent_of_the_mean_size": 5.1, "mean_absolute_difference_in_changes_between_members_as_percent_of_their_mean_size": 6.3}}}]}